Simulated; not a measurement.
{"formula": "Cs2KLiTe2", "space_group": "Ibam", "property": "refractive index and optical absorption", "method": {"name": "r²SCAN+rVV10 by independent particles, moved to HSE06's gap, without excitons, local fields, phonons or spin–orbit coupling", "program": "dft", "known_error": "In our tests on 54 crystals with direct gaps over 1.2 eV, it missed the refractive index measured below the gap by 3% on average, while Abbe numbers were about a quarter too high, and absorption near the edge was often only half the measured."}, "notes": ["If p, d or f levels of Te form a band edge, spin–orbit coupling mixes them, which can shrink the spread between polarisations.", "The onsets share the error of HSE06's gap. In our tests on 150 semiconductors to which it gave 1 to 4 eV, HSE06 missed the measured gap by 0.3 eV on average, and was up to about 1 eV too narrow in ionic ones.", "The remaining notes are on the crystal's structure and ground state.", "The gap in r²SCAN+rVV10 is typically 20 to 30% too narrow, by our tests.", "With spin–orbit coupling a gap in r²SCAN+rVV10 is usually too narrow, so it needn't be nearer the real one than the gap without."], "caution": "Some of these results are doubtful; see the notes after them.", "structure": {"cell": {"a": 7.791, "b": 16.601, "c": 7.502}, "sites": [["Cs", "8j", 0.2491, 0.3294, 0], ["K", "4a", 0, 0, 0.25], ["Li", "4b", 0.5, 0, 0.25], ["Te", "8j", 0.2089, 0.5988, 0]], "relaxed_in": "r²SCAN+rVV10", "starting_structure": "a calculated one from the Alexandria database"}, "values": {"refractive_index_at_long_wavelengths": 2.05, "electronic_permittivity": 4.21, "refractive_index_at_589_nm": 2.18, "refractive_index_at_589_nm_by_polarisation": {"along a": 2.19, "along b": 2.19, "along c": 2.17}, "birefringence_at_long_wavelengths": 0.01, "birefringence_at_589_nm": 0.016, "abbe_number": 10, "onset_of_direct_absorption_at_1_per_μm_eV": 3.1, "onset_above_band_gap_eV": 0.14, "onset_of_direct_absorption_at_10_per_μm_eV": 3.58, "direct_absorption_at_589_nm_per_μm": 0, "efficiency_of_an_ideal_solar_cell_0.5_μm_thick_by_direct_absorption_percent": 3.4}, "ground_state": {"method": "r²SCAN+rVV10", "program": "dft", "energy_above_hull_meV_per_atom": 40, "magnetic_order": "none"}, "notes_on_the_results": {"notes": ["Every transition is moved up by 0.33 eV, which makes the least direct gap 3.05 eV, as in HSE06. The band gap in HSE06 is 2.96 eV, and without phonons nothing is absorbed between the two.", "The transition across r²SCAN+rVV10's least direct gap, at Γ, is allowed: its Kane energy 2|p|²/m is 4.43 eV, as a mean over polarisations (7.5 along a, 0.00 along b and 5.8 along c). That is summed over the 2 transitions within about 0.03 eV of the lowest. Another strong transition lies only 0.10 eV higher, and isn't counted.", "Some polarisation reaches 1 per μm at 3.07 eV, and at 3.17 eV all of them do, a spread of 0.09 eV. By axis, it is first reached at 3.09 eV along a, 3.17 eV along b and 3.07 eV along c.", "Up to 10 eV, the mean ε₂, smoothed by 0.1 eV, has a peak of 8.0 at 5.2 eV.", "Sunlight (AM1.5G) offers 2.1 mA/cm² above the band gap of 2.96 eV, of which a film 500 nm thick on a mirror, with no reflection at its front, absorbs 1.4 by direct transitions. With only the radiative loss of a perfect absorber with that gap, a film's efficiency would be 3.4%.", "Spin–orbit coupling, which is left out, narrows the least direct gap by 0.24 eV, and may move the onsets by as much."]}, "run_times": {"this_property": ["HSE06 single point with band energies (12 atoms, 3×3×3 k-mesh, bands at 6 k-points): 29 s on 16 vCPUs (Intel Xeon).", "r²SCAN+rVV10 single point with independent-particle optics (12 atoms, 32 k-points, 143 bands, k·p interpolation between the k-points): 2.4 min on 4 vCPUs (Intel Xeon).", "r²SCAN+rVV10 single point with independent-particle optics (12 atoms, 32 k-points, 1 k-point for the optics, 32 empty bands): 69 s on 4 vCPUs (Intel Xeon).", "Together these used 22 vCPU-minutes."]}}